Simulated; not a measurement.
{"formula": "Ca4O(PO4)2", "space_group": "P2_1", "property": "surface energy and band edges", "of": {"face": "(0 1 0)", "terminations": ["O, with O at 0.69 Å and O at 0.81 Å beneath it as cut", "O, with 2 O at 0.23 Å and 3 Ca at 0.68 Å beneath it as cut"]}, "method": {"name": "r²SCAN on a slab", "program": "dft"}, "notes": ["The cut breaks 15.2 Ca–O (2.13 to 2.72 Å) bonds per nm², for the two new faces together.", "The slab's two sides differ, so its energy and stress are their means, and any pair of numbers is in the order of the terminations.", "The slab is bare and stoichiometric. A learned potential (PET-OMat) chose its cut.", "The remaining notes are on the crystal's structure and ground state.", "The gap in r²SCAN is typically 20 to 30% too narrow, by our tests."], "caution": "Some of these results are doubtful; see the notes after them.", "structure": {"cell": {"a": 6.999, "b": 11.944, "c": 9.432, "beta": 90.85}, "sites": [["Ca", "2a", 0.0133, 0, 0.3628], ["Ca", "2a", 0.0324, 0.7748, 0.8935], ["Ca", "2a", 0.2301, 0.2348, 0.4683], ["Ca", "2a", 0.248, 0.5098, 0.0127], ["Ca", "2a", 0.2583, 0.0395, 0.7436], ["Ca", "2a", 0.2708, 0.7312, 0.2526], ["Ca", "2a", 0.4675, 0.2297, 0.1027], ["Ca", "2a", 0.4867, 0.9848, 0.4127], ["P", "2a", 0.2319, 0.3229, 0.7852], ["P", "2a", 0.239, 0.008, 0.0895], ["P", "2a", 0.2368, 0.4726, 0.3198], ["P", "2a", 0.2904, 0.7571, 0.6248], ["O", "2a", 0.0425, 0.2985, 0.7064], ["O", "2a", 0.0797, 0.5491, 0.2612], ["O", "2a", 0.0825, 0.958, 0.9929], ["O", "2a", 0.096, 0.6955, 0.6263], ["O", "2a", 0.1653, 0.1172, 0.1596], ["O", "2a", 0.2089, 0.4347, 0.4745], ["O", "2a", 0.2288, 0.2952, 0.9446], ["O", "2a", 0.2309, 0.0592, 0.5099], ["O", "2a", 0.2476, 0.3655, 0.227], ["O", "2a", 0.2645, 0.6932, 0.0156], ["O", "2a", 0.2705, 0.4509, 0.774], ["O", "2a", 0.2901, 0.9293, 0.2137], ["O", "2a", 0.2891, 0.8419, 0.75], ["O", "2a", 0.3276, 0.8143, 0.4835], ["O", "2a", 0.3851, 0.2528, 0.7113], ["O", "2a", 0.4137, 0.0373, -0.0014], ["O", "2a", 0.4218, 0.5406, 0.314], ["O", "2a", 0.4585, 0.6748, 0.6578]], "relaxed_in": "r²SCAN", "starting_structure": "a measured one from the Crystallography Open Database", "slab": {"atoms": 120, "thickness_A": 23.9, "surface_cell": {"a": 7.0, "b": 9.43, "gamma": 90.8}}}, "values": {"mean_surface_energy_J_per_m2": null, "ionisation_energy_eV": null, "electron_affinity_eV": null}, "ground_state": {"method": "r²SCAN", "program": "dft", "energy_above_hull_meV_per_atom": 0, "magnetic_order": "none"}, "notes_on_the_results": {"notes": ["As cut, the slab has an electric field inside, from a polar cut or from charge that passes between its sides, and it wasn't relaxed. Another termination of this face needn't have one. Such a field tilts a slab's levels, and makes its energy depend on its thickness. So its figures are unreliable, and none is given as a value."], "on_the_method": {"known_error": "None applies, since it gives no value."}}, "run_times": {"this_property": ["The learned potential PET-OMat, first guess at the structure, which DFT may not use (60 atoms): 19 s on 4 vCPUs (AMD EPYC).", "The learned potential PET-OMat, screening and relaxations of candidate slabs, 7 runs: from 8 s (at most 128 atoms) to 19 min (at most 200 atoms, 5 faces) on 16 vCPUs, summing to 66 min.", "r²SCAN relaxation in a fixed cell, 6 runs (cell with vacuum): from 72 s (120 atoms, 4 k-points, 6 steps) to 4.6 min (180 atoms, 6 k-points, 7 steps) on 16 vCPUs (AMD EPYC), summing to 15 min.", "r²SCAN single point, 24 runs: from 21 s (60 atoms, 3×3×3 k-mesh) to 13 min (180 atoms, 32 k-points, cell with vacuum) on 16 vCPUs (AMD EPYC), summing to 77 min.", "r²SCAN single point (300 atoms, 24 k-points, cell with vacuum): 28 min on 32 vCPUs (Intel Xeon).", "r²SCAN single point with band energies, 5 runs: from 13 s (60 atoms, 8 k-points, bands at 1 k-point) to 5.6 min (180 atoms, 6 k-points, bands at 12 k-points, cell with vacuum) on 16 vCPUs (AMD EPYC), summing to 17 min.", "HSE06 single point (60 atoms, 8 k-points): 37 s on 32 vCPUs (AMD EPYC).", "HSE06 single point, 3 runs (120 atoms, 4 k-points, cell with vacuum): 3.5 to 4.7 min each on 16 vCPUs (AMD EPYC), summing to 13 min.", "Together these used 65 vCPU-hours.", "These runs were for 7 cuts of its faces together."]}}